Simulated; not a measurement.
{"formula": "Al4TiO8", "space_group": "C2/m", "property": "point defect", "of": {"defect": "Nb on Ti's site"}, "method": {"name": "HSE06 supercell at one k-point, with the atoms held where r²SCAN left them after a search in PBEsol, and corrected for its size", "program": "VASP 6.6.1, with our DFT code for the band gap and the permittivities, and pydefect 0.10.1 for the correction", "known_error": "Twenty donors' levels were 0.13 eV from measured ones on average, but the eight deeper than 0.1 eV were 0.3 off and the worst 1.2."}, "notes": ["Charges from +1 to −1 were calculated, in a supercell of 104 atoms whose images lie 11.0 Å apart. There, at one mean-value k-point, away from Γ, VASP relaxed ten defect structures with PBEsol, and then, with r²SCAN, the best at each charge that the defect held. A relaxation stops, often at its first step in the second functional, once it is predicted to gain under 4 meV more in the first or 8 meV in the second, and that gain is counted. One that runs out of steps may have up to 50 meV left. The size correction (after Kumagai and Oba) uses a static permittivity of 8 to 43 by axis.", "The remaining notes are on the crystal's structure and ground state.", "The gap in r²SCAN is typically 20 to 30% too narrow, by our tests."], "caution": "Some of these results are doubtful; see the notes after them.", "values": {"stable_charges": null, "transition_levels": null}, "structure": {"cell": {"a": 11.724, "b": 2.935, "c": 9.248, "beta": 123.82}, "sites": [["Al", "4i", 0.238, 0, 0.6323], ["Al", "4i", 0.4631, 0, 0.2892], ["Ti", "2a", 0, 0, 0], ["O", "4i", 0.1047, 0, 0.6846], ["O", "4i", 0.1702, 0, 0.2259], ["O", "4i", 0.3564, 0, 0.5435], ["O", "4i", 0.439, 0, 0.0834]], "relaxed_in": "r²SCAN", "starting_structure": "a calculated one, made by putting other elements into a structure from the Materials Project or the Crystallography Open Database and relaxing it with the learned potential PET-OMat"}, "ground_state": {"method": "r²SCAN", "program": "our DFT code", "energy_above_hull_meV_per_atom": 21, "magnetic_order": "none"}, "notes_on_the_results": {"notes": ["VASP then ran HSE06 on three of the defect's structures and on the perfect cell, with the atoms held. Those are the states that were stable in r²SCAN or might become so, with any other spin that lay lowest in PBEsol but that neither of the two could hold, and the hybrid hasn't tested any other charge. The valence-band top is the perfect cell's highest level, moved by r²SCAN's step from its k-point to the true top, and the gap of 4.2 eV is HSE06's by our DFT code.", "Its levels in HSE06 aren't settled, since not every run finished soundly.", "Counting from the valence-band top, the study from r²SCAN's energies, in the same gap, has (+1/0) at 3.24 eV; (0/−1) at 3.95 eV. Not all of that study's levels are settled.", "These further numbers aren't settled. By HSE06's own states, at +1 and 0, (+1/0) lies 0.89 eV below the conduction-band bottom."]}, "run_times": {"this_property": ["Our DFT code, r²SCAN single point (13 atoms, 80 k-points): 6 s on 4 vCPUs (Intel Xeon 6975P-C).", "Our DFT code, HSE06 single point with band energies (13 atoms, 108 k-points, bands at 3 k-points): 63 s on 16 vCPUs (AMD EPYC).", "Our DFT code, r²SCAN single point with band energies (13 atoms, 144 k-points, bands at 4 k-points): 9 s on 4 vCPUs (AMD EPYC).", "Our DFT code, r²SCAN DFPT Γ-point phonons, permittivity and Born charges with their ground state (13 atoms, 108 k-points, further k-points of its own for the field's response): 40 s on 4 vCPUs (Intel Xeon 6975P-C).", "pydefect, finite-size charge corrections, 11 runs: 2 to 4 s each on 4 vCPUs (AMD EPYC), summing to 32 s.", "Its runs, timed or not, include those on the perfect crystal, and the semilocal search for the defect's structures."]}}